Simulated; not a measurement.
{"formula": "ZnMnF4", "space_group": "C2/c", "property": "orbital make-up of the electronic states", "method": {"name": "r²SCAN+U (U = 1.7 eV on Mn), with Löwdin's projections of the states", "program": "our DFT code", "known_error": "In our tests on eleven compounds of Cr to Ni, VASP's U, which acts on other orbitals than our DFT code's, gave the d states 1 to 9 points more of the valence edge, in one made the lowest empty state another band's, and moved the d states' centre up by up to 0.4 eV and the anion's p down by up to 0.6 in the five where those were compared, while another choice of orbitals often changes a share by 10 to 60% of itself."}, "notes": ["Our DFT code projects the states on free atoms' orbitals, made orthogonal by Löwdin's method, and our own script averages over energy, so counts and shares are approximate.", "A shell's centre is the mean energy of the middle 80% of its filled states, over all its element's atoms, and its marks are the means around their 10% and 90% points. Its count includes its share of the bonds, so a formally empty shell has one too.", "What a shell has below the lowest energy that is counted, as in the 2s bands of N, O and F, is left out, so its count can be short.", "In our tests against measurement (in arXiv:1505.05245 and arXiv:2007.11150), r²SCAN put the d states of Zn and Cd 1.6 to 3.2 eV too high.", "Energies are from the valence-band top, and states are counted down to −12 eV, or −17 for Zn 3d. A shell may have gaps between its marks, so its centre is a mean and needn't be a level. Weight in a distant band can pull a mark far out, and the centre too.", "The U lowers the filled states of the shell that it acts on and raises the empty ones, so these figures depend on its size.", "The shares of the highest filled and the lowest empty state are means over any states that are degenerate with them. Those within 0.3 eV can differ, since a flatter band nearby can outweigh that state.", "The remaining notes are on the crystal's structure and ground state.", "In our tests on five chlorides and bromides, the gap in r²SCAN with a U was up to 1.5 eV too narrow. We have tested no fluoride, whose gap may be several eV too narrow.", "r²SCAN+U can choose the wrong magnetic order, or give one to a crystal that really has none."], "caution": "Some of these results are doubtful; see the notes after them.", "values": {"filled_shells": {"Zn 3d": {"electrons_per_atom": 10.0, "centre_eV": -4.37, "lower_mark_eV": -6.0, "upper_mark_eV": -2.4}, "Mn 3d": {"electrons_per_atom": 5.1, "centre_eV": -1.74, "lower_mark_eV": -4.7, "upper_mark_eV": -0.3}, "F 2p": {"electrons_per_atom": 5.8, "centre_eV": -4.13, "lower_mark_eV": -6.1, "upper_mark_eV": -2.2}}, "shares_within_0.3_eV_of_the_valence_band_top_percent": {"Mn 3d": 66, "F 2p": 31, "Zn 3d": 1, "the rest": 2}, "shares_within_0.3_eV_of_the_conduction_band_bottom_percent": {"F 2p": 3, "Mn 3d": 1, "the rest": 96}, "shares_of_the_highest_filled_state_percent": {"Mn 3d": 62, "F 2p": 34, "Zn 3d": 2, "the rest": 2}, "shares_of_the_lowest_empty_state_percent": {"F 2p": 1, "Mn 3d": 1, "the rest": 98}}, "structure": {"cell": {"a": 11.103, "b": 5.286, "c": 5.118, "beta": 112.08}, "sites": [["Zn", "4e", 0, 0.2046, 0.25], ["Mn", "4c", 0.25, 0.25, 0], ["F", "8f", 0.1116, 0.0738, 0.6484], ["F", "8f", 0.1366, 0.4216, 0.2167]], "relaxed_in": "r²SCAN+U (U = 1.7 eV on Mn)", "starting_structure": "a calculated one from the Alexandria database"}, "ground_state": {"method": "r²SCAN+U", "program": "our DFT code", "energy_above_hull_meV_per_atom": 50, "magnetic_order": "antiferromagnetic"}, "notes_on_the_results": {"notes": ["The rest of the states lies in shells that aren't named, such as most elements' outer s, or in no orbital, as between the atoms. At the conduction-band bottom it is so large that the named shells are a poor description. Most metals' empty p shells aren't projected on, so their neighbours' counts and shares take in part of that weight.", "The remaining notes are on the crystal's structure and ground state.", "Another structure of this formula, one from Alexandria in space group P2_1/c, lies 47 meV per atom below the crystal."]}, "run_times": {"this_property": ["Our DFT code, r²SCAN+U single point with density of states (12 atoms, 6×6×6 k-mesh, 12×12×12 k-mesh for the density of states, spin-polarised): 70 s on 16 vCPUs (AMD EPYC)."]}}